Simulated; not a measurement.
{"formula": "Sb2Se3", "space_group": "R-3c", "property": "Bader charges", "method": {"name": "r²SCAN+rVV10, with Bader's analysis of the density", "program": "our DFT code", "known_error": "In our tests on over 100 crystals, our DFT code's and VASP's mean charges of an element differed by 0.01 e in the median, and by about 0.3 e at most, in perchlorates, where our DFT code's match a calculation with all the electrons."}, "notes": ["A Bader charge is not an oxidation state: in a salt it's usually smaller, and in an alloy it also counts how the atoms share the space.", "Our own script averages the atoms' charges, and gives any maximum of the density on a bond between two like atoms of a non-metal or metalloid to those atoms.", "The values leave out spin–orbit coupling.", "The remaining notes are on the crystal's structure and ground state.", "The ground state's two gaps alone don't show whether spin–orbit coupling has inverted the bands."], "caution": "The crystal's structure or ground state is in some doubt; see the notes after the results.", "structure": {"cell": {"a": 7.324, "c": 19.223}, "sites": [["Sb", "12c", 0, 0, 0.1577], ["Se", "18e", 0.2922, 0, 0.25]], "relaxed_in": "r²SCAN+rVV10", "starting_structure": "a calculated one from the Alexandria database"}, "values": {"mean_charges_e": {"Sb": 1.06, "Se": -0.7}, "mean_basin_volumes_Å3": {"Sb": 23.5, "Se": 33.8}}, "ground_state": {"method": "r²SCAN+rVV10", "program": "our DFT code", "energy_above_hull_meV_per_atom": 115, "magnetic_order": "none"}, "notes_on_the_results": {"notes": ["The remaining notes are on the crystal's structure and ground state.", "The crystal lies 115 meV per atom above another structure of this formula, a measured one (COD 1537807) in space group Pnma, whose strongest bonds, judged by their lengths, form chains.", "In r²SCAN+rVV10, a gap as narrow as this crystal's is often half the real one, or less."]}, "run_times": {"this_property": ["Our DFT code, r²SCAN+rVV10 single point with Bader charges (10 atoms, 5×5×5 k-mesh): 23 s on 4 vCPUs (AMD EPYC)."]}}